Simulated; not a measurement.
{"formula": "SrCu2In5", "space_group": "Immm", "property": "optical response and colour of a metal", "method": {"name": "r²SCAN", "program": "dft", "known_error": "In our tests on 21 metals, its reflectance near 633 nm missed the measured one by 4 percentage points in the median, but by 19 to 28 in copper, TiN and AuAl₂, and in an earlier test by 38 in VN."}, "notes": ["The spectrum is that of independent particles, without local fields or spin–orbit coupling. The free electrons' damping isn't calculated, but taken as 0.1 eV. The transitions between bands are smeared by 0.1 eV, and their lifetimes, which would smooth peaks and dips, are left out.", "A reflectance is a flat surface's at normal incidence, and the colour is that of its mirror reflection in daylight. They and ε are means over polarisations. The film is free-standing and has that mean ε, and the sunlight is AM1.5G. The sphere is far smaller than the wavelength, and a value for a range is a mean over photon energy.", "r²SCAN puts the filled d bands of Cu too high, so any transitions from them begin too low, in a true metal by some tenths of an eV.", "The lowest plasmon is taken as the first energy at which ε₁ rises through zero with an ε₂ under 2, or under 5 if that zero is sharp. The strongest peak of energy loss can lie far higher. Over 8 eV ε₁ often grazes zero, so the plasmon can be many eV wide, and another zero could have counted. Its energy hasn't been tested against measurement."], "structure": {"cell": {"a": 4.386, "b": 7.787, "c": 10.737}, "sites": [["Sr", "2a", 0, 0, 0], ["Cu", "4j", 0.5, 0, 0.2567], ["In", "2d", 0.5, 0, 0.5], ["In", "8l", 0, 0.196, 0.347]], "relaxed_in": "r²SCAN", "starting_structure": "a calculated one from the Alexandria database"}, "values": {"unscreened_plasma_energy_of_free_electrons_eV": 4.99, "least_unscreened_plasma_energy_over_polarisations_eV": 4.33, "polarisation_of_plasmon_and_onset": "along a", "lowest_plasmon_eV": 11.46, "interband_onset_eV": null, "reflectance_percent": {"450 nm": 67, "550 nm": 73, "633 nm": 73, "650 nm": 73}, "permittivity_at_633_nm": {"ε1": -20, "ε2": 31}, "interband_ε2": {"0.5 eV": 47, "0.75 eV": 52, "1 eV": 43, "1.25 eV": 53, "1.5 eV": 45, "2 eV": 29, "3 eV": 12, "5 eV": 4.0}, "plasmonic_quality_−ε1/ε2_at_633_nm": 0.64, "colour_CIELAB": {"L*": 88, "a*": -1, "b*": 4, "C*": 4}, "sunlight_absorbed_by_an_opaque_piece_percent": 30, "daylight_through_a_10_nm_film_percent": 16, "width_of_hyperbolic_range_eV": 0.0, "absorption_of_a_small_sphere_in_water_um2_per_um3": {"400 to 700 nm": 12, "700 to 1350 nm": 2.9}, "mean_interband_ε2_from_800_to_2500_nm": 49}, "ground_state": {"method": "r²SCAN", "program": "dft", "energy_above_hull_meV_per_atom": 22, "magnetic_order": "none"}, "notes_on_the_results": {"notes": ["The free electrons' plasma energy is 4.99 eV (5.9 along a, 4.3 along b and 4.7 along c). The plasmon is given for light polarised along a, where the crystal conducts best. With the transitions between bands, the lowest plasmon lies at 11.46 eV, where that polarisation's ε₁ rises through zero and ε₂, with the free electrons' part, is 0.32.", "Up to 8 eV, the mean ε₂ of the transitions between bands has a local peak of 53 at 1.3 eV. For light polarised along a, the ε₂ of the transitions between bands is already over 1 at 0.3 eV, the lowest energy that is looked at, so no onset is given. A clear window, in which it stays under 1 just above the plasmon, is looked for only where the plasmon lies under 5 eV.", "At 633 nm, depending on the polarisation, it reflects 75% along a, 70% along b and 76% along c, a contrast of 6 points.", "The absorption of a small sphere of it in water has no strong, clear peak between 0.5 and 5 eV, but rises to 118 μm² per μm³ by 5 eV. The sphere's plasmon needs ε₁ near −3.5 and a small ε₂.", "From 0.85 eV to 1.57 eV, ε₁ is negative for one polarisation and positive for another. But to count as hyperbolic it has to be larger in size than ε₂ in both, and no such range is 0.05 eV wide. Within that stretch it comes nearest at 1.00 eV, where ε is −19 + 46i along a, 14 + 30i along b and 0.01 + 61i along c.", "The remaining notes are on the crystal's structure and ground state.", "The crystal's relaxation began in space group C2/m with 8 atoms in the primitive cell, and ended within 0.03 Å of the higher symmetry of space group Immm."]}, "run_times": {"this_property": ["r²SCAN single point with independent-particle optics (8 atoms, 320 k-points, 57 empty bands): 74 min on 4 vCPUs (AMD EPYC)."]}}